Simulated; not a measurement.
{"material": "amorphous Mo₅₆Ni₃₂Nb₁₂", "nominal_atomic_percent": {"Mo": 56.0, "Nb": 12.0, "Ni": 32.0}, "how_its_cells_were_made": "The learned potential PET-MAD-S 1.6 cooled 6 melts of about 100 atoms (starting temperature 2000 to 2400 K) at 15 to 150 K/ps, with its pressure corrected to DFT's, to 45% of their starting temperature, and then to 300 K in a few ps. VASP, in r²SCAN at one k-point, without spin, then relaxed each glass's atoms and volume at 0 K. So fast a quench leaves more disorder than a real glass has, and the composition may really crystallise or unmix.", "cell": "Number 4 of 6. One cell's values scatter about the glass's.", "atoms_in_the_cell": {"Mo": 56, "Nb": 12, "Ni": 32}, "structure": {"method": "A learned potential's quench, relaxed in r²SCAN by VASP.", "cubic_cell_side_angstrom": 11.331, "positions_angstrom": {"Mo": [[2.64, 6.66, 5.91], [1.73, 9.68, 11.0], [7.71, 8.73, 6.24], [0.73, 3.08, 0.39], [3.57, 3.5, 10.8], [4.94, 0.74, 6.27], [7.74, 5.96, 9.86], [4.96, 8.33, 2.33], [2.74, 2.32, 2.11], [11.0, 0.35, 3.95], [7.36, 5.03, 0.94], [3.62, 6.19, 3.14], [1.99, 4.41, 4.09], [0.42, 10.92, 6.63], [9.13, 6.56, 2.49], [8.91, 6.24, 6.93], [0.94, 0.53, 1.6], [8.99, 3.22, 10.77], [0.6, 5.15, 2.01], [6.27, 2.74, 4.55], [6.31, 6.3, 7.33], [7.37, 2.03, 1.91], [7.54, 6.36, 4.82], [10.32, 6.05, 8.89], [10.28, 8.64, 7.21], [5.91, 9.88, 7.45], [1.41, 8.35, 8.1], [3.55, 2.71, 5.19], [10.13, 4.93, 4.33], [7.4, 1.73, 6.7], [4.92, 1.1, 3.2], [9.09, 2.35, 4.22], [1.9, 2.9, 8.99], [0.7, 7.02, 3.65], [0.2, 6.33, 6.28], [5.62, 7.91, 9.46], [8.12, 8.39, 8.89], [5.71, 3.45, 7.33], [4.88, 4.98, 5.07], [0.7, 2.12, 5.32], [3.47, 10.65, 1.87], [9.54, 3.83, 1.93], [7.45, 0.23, 4.54], [4.32, 9.28, 11.25], [3.12, 9.69, 6.43], [4.95, 1.14, 0.17], [3.56, 4.65, 7.62], [6.91, 7.89, 0.44], [2.49, 0.89, 10.84], [7.83, 0.99, 10.89], [10.17, 5.56, 0.03], [5.19, 7.59, 5.2], [5.06, 6.09, 0.33], [2.93, 8.73, 3.9], [0.67, 8.97, 5.18], [5.23, 10.14, 4.42]], "Nb": [[6.27, 3.35, 10.39], [4.05, 10.76, 8.92], [8.68, 10.85, 8.15], [6.48, 10.58, 1.61], [10.96, 0.69, 10.24], [9.06, 11.11, 2.34], [2.47, 0.18, 4.43], [7.6, 8.77, 3.56], [2.33, 7.53, 1.21], [5.06, 3.74, 2.12], [10.12, 3.53, 6.87], [3.1, 6.87, 9.85]], "Ni": [[9.16, 1.93, 8.65], [10.82, 9.55, 9.49], [1.47, 10.93, 8.78], [0.62, 7.44, 10.32], [8.85, 8.83, 1.36], [9.55, 7.82, 10.73], [2.53, 1.14, 7.12], [9.73, 7.57, 4.88], [10.02, 1.58, 1.14], [9.74, 0.99, 6.24], [7.87, 4.17, 5.86], [10.32, 9.01, 3.16], [1.13, 9.59, 2.45], [6.38, 1.02, 8.8], [1.4, 4.1, 6.53], [0.16, 2.73, 2.96], [7.61, 4.39, 3.38], [10.95, 3.71, 9.33], [1.4, 5.64, 8.36], [1.3, 5.16, 10.64], [10.79, 9.99, 0.64], [8.8, 10.19, 10.74], [2.83, 4.87, 1.2], [0.13, 1.62, 7.92], [5.14, 5.31, 9.28], [9.52, 10.08, 5.22], [4.2, 2.05, 8.77], [6.23, 6.31, 2.81], [6.46, 10.3, 10.09], [11.1, 7.68, 1.27], [8.0, 4.1, 8.29], [4.07, 7.79, 7.61]]}}, "density": {"method": "The volume that VASP's r²SCAN gave after the learned potential's quench.", "known_error": "Against 31 measured amorphous metals it was 3% high on average, and its root-mean-square error in a change was 9%.", "g_per_cm3": 9.55}, "resistivity": {"method": "Calculated by the Kubo–Greenwood formula, in r²SCAN without spin, by our plane-wave PAW DFT code, at 500 eV on a shifted 3×3×3 mesh. The formula's delta function is broadened to a half-width of 0.1 eV at 1/e of its height. The conductivity is averaged over the axes. The structure is VASP's relaxed one, with no thermal motion, so the temperature enters only by the Fermi function. Spin–orbit coupling, localisation beyond the cell, and a real sample's impurities, voids and surfaces are left out.", "known_error": "It narrowly missed our bar on 93 measured amorphous metals with under 40% of Mn, Fe and Co. It was about 10% low on average, and the root-mean-square error of the logarithm was 26% (32% among films), against 53% for one constant. By a split made afterwards, the 71 that are based on transition metals give 21% against 28%, with 83% of clearly different pairs in the right order, where our bar is 85%. All ten that measure over 300 µΩ cm came out at 0.4 to 0.7 of that. Only one of the 93 held nitrogen, and none was a boride or phosphide of an early transition metal.", "at_300_k_microohm_cm": 119.0, "at_other_broadenings_microohm_cm": {"0.05 eV": 120.0, "0.2 eV": 118.0, "0.4 eV": 112.0}, "notes_on_the_results": {"cautions": ["Among the checked alloys that were calculated at 100 to 200 µΩ cm, one constant did as well as this method (22%), so a small difference from another such alloy may not be real."]}}, "density_of_states": {"method": "Our sums over the same levels, in r²SCAN without spin, by our plane-wave PAW DFT code, each broadened by exp(−x²/s²) with s = 0.15 eV, and counting both spins.", "known_error": "It wasn't checked against measurements. A measured Sommerfeld coefficient is larger than the bare one, by the electrons' coupling to vibrations and spins.", "at_the_fermi_level_per_ev_and_atom": 0.88}, "run_times": ["r²SCAN ground state and Kubo–Greenwood sums in our DFT code (100 atoms): 389 s on 16 vCPUs (AMD EPYC)."]}